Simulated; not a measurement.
{"formula": "Li3Ni4FeO8", "space_group": "P-1", "property": "magnetic ground state among collinear orders", "method": {"name": "r²SCAN+U (U = 2.4 eV on Ni and 2.5 eV on Fe)", "program": "dft", "known_error": "On oxides and halides with a U in our tests, it told rightly whether a magnet has a net moment or is an antiferromagnet in 158 of 184, missed measured ordered moments by 0.3 μB on average, and gave an order to 10 of 11 that really have none. Its competing phases and elements may have used any of our builds. Put on one zero, their energies agreed within 0.13 meV per atom in nine of ten, but about one magnetic run in fifty ended in another state."}, "notes": ["The moments are spins alone, and a site's is that within a sphere whose radius is about 0.4 of its atom's shortest bond.", "A label such as Ni1 counts that element's sites, in the structure's order.", "In our tests on oxides, the gap in r²SCAN with a U missed measured ones by 0.5 eV on average, and was about as often too wide as too narrow.", "With a U, an order of the d orbitals can distort a crystal far more than it really does."], "caution": "Some of these results are doubtful; see the notes after them.", "structure": {"cell": {"a": 5.801, "b": 5.808, "c": 5.842, "alpha": 90.5, "beta": 119.55, "gamma": 119.56}, "sites": [["Li", "1a", 0, 0, 0], ["Li", "1c", 0, 0.5, 0], ["Li", "1d", 0.5, 0, 0], ["Ni", "1e", 0.5, 0.5, 0], ["Ni", "1f", 0.5, 0, 0.5], ["Ni", "1g", 0, 0.5, 0.5], ["Ni", "1h", 0.5, 0.5, 0.5], ["Fe", "1b", 0, 0, 0.5], ["O", "2i", 0.0006, 0.7345, 0.2719], ["O", "2i", 0.0354, 0.2782, 0.2865], ["O", "2i", 0.4824, 0.2342, 0.7481], ["O", "2i", 0.4894, 0.2637, 0.2629]], "relaxed_in": "r²SCAN+U (U = 2.4 eV on Ni and 2.5 eV on Fe)", "starting_structure": "a calculated one from the Materials Project"}, "values": {"magnetic_order": "ferrimagnetic", "kind_of_order_is_decided_in_this_method": false, "net_moment_μB_per_formula_unit": 5.0, "magnetisation_T": 0.41, "site_moments_μB": {"Ni1": -1.64, "Ni2": 1.65, "Ni3": -1.05, "Ni4": 1.01, "Fe": 3.97, "O4": -0.12, "O2": 0.12, "O3": 0.19, "O1": 0.16}, "list_of_orders": [{"order": "spins opposed in all of the Fe–Ni pairs at 2.89 Å, none of the Ni–Ni pairs at 2.89 Å, none of the Fe–Ni pairs at 2.92 Å, half of the Ni–Ni pairs at 2.92 Å, all at 4.10 Å and all at 4.17 Å", "energy_meV_per_magnetic_atom": -17.3}, {"order": "spins opposed in none of the Fe–Ni pairs at 2.89 Å, none of the Ni–Ni pairs at 2.89 Å, 1/3 of the Fe–Ni pairs at 2.92 Å, half of the Ni–Ni pairs at 2.92 Å, all at 4.10 Å and all at 4.17 Å", "energy_meV_per_magnetic_atom": -17.0}, {"order": "spins opposed in none of the Fe–Ni pairs at 2.89 Å, none of the Ni–Ni pairs at 2.89 Å, all of the Fe–Ni pairs at 2.92 Å, half of the Ni–Ni pairs at 2.92 Å, all at 4.10 Å and all at 4.17 Å", "energy_meV_per_magnetic_atom": -16.6}, {"order": "the ground state's order (spins opposed in none of the Fe–Ni pairs at 2.89 Å, all of the Ni–Ni pairs at 2.89 Å, 2/3 of the Fe–Ni pairs at 2.92 Å, half of the Ni–Ni pairs at 2.92 Å, all at 4.10 Å and all at 4.17 Å)", "energy_meV_per_magnetic_atom": -13.5}, {"order": "parallel spins", "energy_meV_per_magnetic_atom": 0}, {"order": "Fe opposed to Ni (spins opposed in all of the Fe–Ni pairs at 2.89 Å, none of the Ni–Ni pairs at 2.89 Å, all of the Fe–Ni pairs at 2.92 Å, none of the Ni–Ni pairs at 2.92 Å, none at 4.10 Å and none at 4.17 Å)", "energy_meV_per_magnetic_atom": 4.7}]}, "ground_state": {"method": "r²SCAN+U", "program": "dft", "energy_above_hull_meV_per_atom": 16}, "notes_on_the_results": {"notes": ["By their coarse meshes of k-points, the list's energies can be several meV off.", "The crystal's relaxation began in space group C2/m with 16 atoms in the primitive cell, and didn't keep that symmetry.", "The magnetic order is undecided, since the runs disagree on how the lowest states rank. One of them has a net moment of 7.0 μB per formula unit, and the values are for another. Spins are opposed in all of the Ni3–Ni4 pairs at 2.90 Å and in all of the Fe–Ni3 pairs at 2.90 Å. The pairs that O bridges at over 140° are Ni–O–Ni at 4.10 Å (175°) and 4.14 Å (171°), all opposed.", "This is the lowest state found from 29 collinear starts. The list's distances and energies, per Ni or Fe atom, are from rougher runs with fewer k-points, on the structure relaxed from parallel spins. With the two compared states relaxed and with the full k-points, this state lies 54 meV per Ni or Fe atom below parallel spins. The order that is lowest in the list was relaxed too, and ended clearly higher. The list leaves out further states, from −16.0 up.", "This order ends lower than in the list, after a relaxation that strains the crystal by up to 1.0% and shifts atoms by up to 0.17 Å.", "The electrons with a U may settle in several states, and this is the lowest that a search found in this cell. The orbitals with a U have less symmetry than the starting structure, and the atoms were free to follow."]}}